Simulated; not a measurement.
{"formula": "KNaGeO3", "space_group": "Pna2_1", "property": "Bader charges", "method": {"name": "r²SCAN, with Bader's analysis of the density", "program": "our DFT code", "known_error": "In our tests on over 100 crystals, our DFT code's and VASP's mean charges of an element differed by 0.01 e in the median, and by about 0.3 e at most, in perchlorates, where our DFT code's match a calculation with all the electrons."}, "notes": ["A Bader charge is not an oxidation state: in a salt it's usually smaller, and in an alloy it also counts how the atoms share the space.", "Our own script averages the atoms' charges, and gives any maximum of the density on a bond between two like atoms of a non-metal or metalloid to those atoms.", "The remaining notes are on the crystal's structure and ground state.", "The gap in r²SCAN is typically 20 to 30% too narrow, by our tests."], "structure": {"cell": {"a": 6.89, "b": 10.643, "c": 4.765}, "sites": [["K", "4a", 0.1153, 0.2351, 0], ["Na", "4a", 0.1221, 0.9175, 0.0165], ["Ge", "4a", 0.1296, 0.5501, 0.9772], ["O", "4a", 0.0839, 0.531, 0.6031], ["O", "4a", 0.1341, 0.7078, 0.0444], ["O", "4a", 0.1633, 0.9614, 0.5352]], "relaxed_in": "r²SCAN", "starting_structure": "a calculated one from the Materials Project"}, "values": {"mean_charges_e": {"K": 0.85, "Na": 0.88, "Ge": 2.39, "O": -1.37}, "mean_basin_volumes_Å3": {"K": 19.1, "Na": 8.5, "Ge": 8.1, "O": 17.2}}, "ground_state": {"method": "r²SCAN", "program": "our DFT code", "energy_above_hull_meV_per_atom": 0, "magnetic_order": "none"}, "run_times": {"this_property": ["Our DFT code, r²SCAN single point with Bader charges (24 atoms, 120 k-points): 15 s on 16 vCPUs (AMD EPYC)."]}}